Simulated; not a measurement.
{"film": "amorphous In–Ga–Zn oxide (In:Ga:Zn = 5:1:3)", "defect": "two H in an oxygen vacancy", "method": "Plane-wave PAW DFT in VASP 6.6.1, with the potentials In_d, Ga_d_GW, Zn, O and H, at 450 eV, in a periodic amorphous cell of about 72 metal atoms, made self-consistent at the one k-point (¼, ¼, ¼). Each run begins with a rough one in PBEsol, which in a charged cell gives a BRMIX warning, as it starts from neutral atoms. Every run is a single point at a structure that r²SCAN relaxed in our DFT code, in a cell that a learned potential had quenched. A defect's structure is a minimum from a search about one site. It needn't be the lowest there, nor its charge the stable one. The cell has one defect for about 100 O, and a uniform background cancels any charge. Its O are matched to the perfect film's by the least movement, which also names any vacant site, and a distance from the defect is from the nearest of that site and its H. r²SCAN and LAK are meta-GGAs, and HSE06 is a screened hybrid. A quadrupole coupling, as NMR sees it, is C_Q = eQV_zz/h, where V_zz is the largest principal value in size of the electric field gradient at the nucleus, with the atoms at rest and no spin. η is that tensor's asymmetry, from 0 to 1, and near 1 the sign of C_Q means little. Q is 2.85783 for ²H, −25.58 for ¹⁷O, 772 for ¹¹⁵In, 107 for ⁷¹Ga and 122 for ⁶⁷Zn, in mb (Pyykkö, Mol. Phys. 116, 1328, 2018), the last good to 8%. The cores are frozen, so their polarisation is left out. The atoms described are any H, any hydroxyl's O, the nearest metal to any H on metal and, where electrons are trapped, the nearby metal or pair of metals whose spheres gain most s electrons in r²SCAN. Beside an H, those must also match the metals that hold the electrons in our DFT code. If that leaves no O or no metal, the most changed one is added, which is that within 4 Å whose 1s level the defect moves most, up or down. In, Ga and Zn count as bonded to O within 2.65, 2.35 and 2.5 Å, and to H within 2.45, 2.2 and 2.25, and H to O within 1.3.", "film's_making": "The film is modelled by 6 cubic, periodic and stoichiometric cells of 168 atoms, with no surface and no hydrogen of their own. A learned potential cooled each from a melt, at 10 K/ps from 1,900 to 700 K, at no pressure. 2 more of this film's cells were dropped for beginning to crystallise. r²SCAN relaxed the cells to zero pressure, though a cube keeps a shear stress of about 1 GPa, and aged them: it put a vacancy (neutral, and +2) or a proton at each O, or a hydride beside each metal atom, relaxed, undid that and relaxed again, and kept any form that was over 0.04 eV lower with no O–O or metal–metal bond. A wider search can still find lower ones. A sputtered or ALD film isn't made so, and its structure may differ.", "known_errors": "Against PySCF's r²SCAN with all electrons in 11 small molecules, the gradients at In, Ga and Zn were on average 10 to 12% too small with the usual potentials, and 2 to 4% with semicore ones, which free the next s and p shells. With either they were about 4% too small at O, and 3% too large at H. In four cells of amorphous InGaZnO₄, semicore potentials raised In's by 10%, Ga's by 9% and Zn's by 4%. No value here is corrected for that. In five defects' cells with the usual potentials, a cutoff of 600 eV or four k-points moved an element's in r²SCAN by under 1% on average. No larger cell was tried, and no second code has repeated a film.", "lab_check": "Against seven measured couplings of Zn, Ga and O in crystalline oxides and hydroxides, r²SCAN's median miss was 20%, which misses our bar of 15%, LAK's 20% and HSE06's 18%. r²SCAN's were 20 to 26% too small at three Ga, 43% at the one Zn, and up to 17% too large at three O. With semicore potentials, which we tried afterwards, its median miss was 18%. We found none at In or H, or in a film.", "series": "Quadrupole couplings: pairs of H in oxygen vacancies in amorphous In–Ga–Zn oxide (In:Ga:Zn = 5:1:3)", "cell": {"name": "cell 2, site 94", "atoms_with_no_defect": "In40 Ga8 Zn24 O96", "side_Å": 12.97, "film's_density_g/cm³": 6.31}, "charge": "+2", "hydrogen_is": "one H on metal and a hydroxyl", "metals_about_the_vacant_site_in_the_perfect_film": "In3Zn", "atoms_within_4_Å_of_the_defect_or_described_below,_by_their_numbers_in_this_cell,_xyz_in_Å": "the vacant site: -0.73 -0.04 0.64; H 167: 0.00 0.00 0.00; H 168: 1.70 0.51 -0.25; O 113: 2.58 0.86 -0.46; In 4: 0.12 -1.85 0.36; In 6: -0.81 1.42 -1.42; O 136: 2.31 -1.76 0.72; O 165: -2.72 1.25 -0.32; In 33: -3.24 -0.50 0.79; In 12: 3.80 -0.92 -0.70; O 96: -2.15 -2.14 -0.01; Zn 62: -1.46 -0.56 3.10; In 29: 3.55 1.51 1.46; O 87: -0.04 -1.84 2.55; In 38: 2.10 2.90 -1.50; O 140: 0.96 1.58 -2.69; O 160: -1.48 -0.38 -2.38; O 77: -2.89 0.90 2.38; O 164: 0.10 3.10 -0.39; O 102: 0.05 -2.58 -1.76; O 122: 2.83 3.36 0.55; O 81: 2.17 0.77 2.88; O 153: 4.73 -0.19 1.09; O 155: -2.98 -1.70 2.65; In 9: -2.92 2.72 1.29; O 90: -0.47 0.63 4.18; Zn 71: 1.11 3.82 1.35; O 120: 3.25 -2.01 -2.52; In 8: 1.92 -1.27 3.17; Zn 55: -0.27 -1.71 -3.49; Zn 52: -2.78 -3.32 1.55; O 105: 5.11 0.02 -2.24; Zn 53: -2.63 -2.14 -2.16; O 148: 0.39 -3.94 0.54", "nuclei": [{"nucleus": "²H of atom 167", "is": "an H on metal", "neighbours_(and_how_many_O_each_metal_has)": "In at 1.89 Å (5 O), In at 2.16 Å (5 O); nearest O at 2.76 and 2.83 Å; H at 1.79 Å", "C_Q_MHz": {"r²SCAN": 0.044, "LAK": 0.046, "HSE06": 0.045}, "η": {"r²SCAN": 0.19, "LAK": 0.19, "HSE06": 0.18}}, {"nucleus": "²H of atom 168", "is": "a hydroxyl's H", "neighbours_(and_how_many_O_each_metal_has)": "nearest O at 0.973 and 2.54 Å; its O has In at 2.17 Å (6 O), In at 2.24 Å (6 O), In at 2.34 Å (6 O); H at 1.79 Å", "C_Q_MHz": {"r²SCAN": 0.276, "LAK": 0.275, "HSE06": 0.278}, "η": {"r²SCAN": 0.04, "LAK": 0.04, "HSE06": 0.04}}, {"nucleus": "¹⁷O of atom 113", "is": "a hydroxyl's O", "neighbours_(and_how_many_O_each_metal_has)": "In at 2.17 Å (6 O), In at 2.24 Å (6 O), In at 2.34 Å (6 O); H at 0.973 Å", "from_the_defect_Å": 0.97, "in_the_perfect_film": "In at 2.07 Å (6 O), In at 2.10 Å (5 O), In at 2.16 Å (6 O)", "moved_from_there_Å": 0.06, "in_the_perfect_film_in_r²SCAN": {"C_Q_MHz": 4.09, "η": 0.46}, "C_Q_MHz": {"r²SCAN": -5.96, "LAK": -6.24, "HSE06": -5.93}, "η": {"r²SCAN": 0.34, "LAK": 0.29, "HSE06": 0.37}}, {"nucleus": "¹¹⁵In of atom 4", "is": "the nearest metal to an H on metal", "neighbours": "O at 2.11, 2.20, 2.22, 2.25 and 2.32 Å; H at 1.89 Å; nearest metal In at 3.12 Å", "from_the_defect_Å": 1.89, "in_the_perfect_film": "O at 2.07, 2.10, 2.17, 2.22, 2.23 and 2.61 Å; nearest metal Zn at 3.06 Å", "moved_from_there_Å": 0.13, "in_the_perfect_film_in_r²SCAN": {"C_Q_MHz": -280, "η": 0.52}, "C_Q_MHz": {"r²SCAN": -194, "LAK": -193, "HSE06": -200}, "η": {"r²SCAN": 0.5, "LAK": 0.5, "HSE06": 0.52}}], "other_atoms_within_4_Å": {"columns": "the atom (and its neighbours), its distance from the defect in Å, C_Q in MHz in the perfect film in r²SCAN, the same here in r²SCAN, LAK and HSE06, and η here in r²SCAN", "rows": ["In 6 (5 O and 1 H, was 6 O) 2.16 207 185 185 198 0.69", "O 136 (In4) 2.54 2.86 3.29 3.12 3.45 0.59", "O 165 (In3Zn) 2.55 0.78 1.46 1.44 1.46 0.65", "In 33 (5 O, was 6 O) 2.56 -126 -96 -94 -102 0.46", "In 12 (6 O) 2.58 -211 -135 -132 -142 0.88", "O 96 (In2Zn2, was In3Zn2) 2.62 3.51 -2.08 -1.98 -2.25 0.51", "Zn 62 (4 O, was 5 O) 2.62 20.5 46.0 46.9 46.3 0.51", "In 29 (6 O, was 5 O) 2.71 -177 79 79 82 0.48", "O 87 (In3Zn) 2.72 2.78 2.95 2.79 3.10 0.07", "In 38 (6 O) 2.73 -139 -177 -174 -188 0.82", "O 140 (In3) 2.77 6.46 6.25 5.72 6.57 0.42", "O 160 (In2Zn2) 2.83 2.52 2.54 2.33 2.72 0.15", "O 77 (In2Zn3) 2.93 1.33 -1.31 -1.27 -1.36 0.47", "O 164 (In3Zn) 3.05 -2.67 -2.47 -2.23 -2.66 0.88", "O 102 (In3Zn) 3.12 -1.43 -1.33 -1.24 -1.38 0.70", "O 122 (In3Zn) 3.17 2.04 2.13 2.00 2.21 0.03", "O 81 (In3) 3.18 6.34 6.18 5.69 6.50 0.40", "O 153 (In2Ga) 3.39 -4.55 4.74 4.40 5.01 0.79", "O 155 (InZn3) 3.45 3.47 3.12 2.97 3.23 0.30", "In 9 (5 O) 3.59 -216 187 184 196 0.90", "O 90 (In2Zn2) 3.61 2.04 2.56 2.43 2.68 0.43", "Zn 71 (4 O) 3.73 -22.6 -23.7 24.0 -25.0 0.99", "O 120 (In4) 3.73 2.43 2.41 2.24 2.52 0.46", "In 8 (5 O) 3.86 279 260 257 275 0.44", "Zn 55 (4 O) 3.90 24.6 24.8 25.3 25.6 0.87", "Zn 52 (4 O) 3.98 20.0 18.5 18.8 18.7 0.11", "O 105 (In4) 3.98 -2.63 -2.19 -2.08 -2.25 0.19", "Zn 53 (5 O) 3.98 15.8 13.4 13.8 13.7 0.41", "O 148 (In3) 3.99 3.62 3.69 3.43 3.90 0.47"]}, "run_times": ["r²SCAN ground state, with core levels and field gradients, in VASP, 2 runs (168 to 169 atoms): 593 to 949 s each on 16 vCPUs (Intel Xeon).", "LAK ground state, with core levels and field gradients, in VASP (169 atoms): 854 s on 16 vCPUs (AMD EPYC).", "HSE06 ground state, with core levels and field gradients, in VASP (169 atoms): 2,954 s on 16 vCPUs (AMD EPYC)."]}